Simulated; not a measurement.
{"formula": "Ni3Ir2Pt2", "space_group": "C2/m", "property": "magnetic ground state among collinear orders", "method": {"name": "r²SCAN", "program": "dft", "known_error": "On metals of V to Ni other than oxides and halides in our tests, it told rightly whether a magnet has a net moment or is an antiferromagnet in 82 of 96, made strong magnets' net moments 14% too large on average, and gave moments to 13 of 22 that have no magnetic order. Its competing phases and elements may have used any of our builds. Put on one zero, their energies agreed within 0.13 meV per atom in nine of ten, but about one magnetic run in fifty ended in another state."}, "notes": ["The moments are spins alone, and a site's is that within a sphere whose radius is about 0.4 of its atom's shortest bond.", "A label such as Ni1 counts that element's sites, in the structure's order.", "The values with spin–orbit coupling rest on a further run, with no atom moved and the spins started along c. All the others leave it out.", "Moments that are too large can reverse the polarisation's sign, as they do in iron.", "In our tests r²SCAN made most magnetic metals' net moments too large, a few by over half. A weak moment can be several times too large, and even a large one may not be real."], "caution": "Some of these results are doubtful; see the notes after them.", "values": {"magnetic_order": "ferromagnetic", "kind_of_order_is_decided_in_this_method": true, "net_moment_μB_per_formula_unit": 4.14, "magnetisation_T": 0.52, "site_moments_μB": {"Ni1": 0.89, "Ni2": 0.96, "Ir": 0.46, "Pt": 0.3}, "spin_polarisation_at_fermi_level_percent": -34, "with_spin_orbit": {"sizes_of_spin_moments_μB": {"Ni": 0.88, "Ir": 0.4, "Pt": 0.27}, "net_spin_moment_μB_per_formula_unit": 3.8}, "without_it_on_the_same_k_points": {"sizes_of_spin_moments_μB": {"Ni": 0.93, "Ir": 0.46, "Pt": 0.3}, "net_spin_moment_μB_per_formula_unit": 4.11}, "list_of_orders": [{"order": "parallel spins", "energy_meV_per_magnetic_atom": 0}, {"order": "spins opposed in none of the Ni1–Ni2 pairs at 2.64 Å, none of the Ni2–Ni2 pairs at 2.67 Å, none of the Ni1–Ni2 pairs at 2.70 Å and all of the Ni2–Ni2 pairs at 4.55 Å (0.1 μB on Ir)", "energy_meV_per_magnetic_atom": 22}, {"order": "spins opposed in none of the Ni1–Ni2 pairs at 2.64 Å, all of the Ni2–Ni2 pairs at 2.67 Å, all of the Ni1–Ni2 pairs at 2.70 Å and none of the Ni2–Ni2 pairs at 4.55 Å (0.7 μB on Ni and 0.3 μB on Ir)", "energy_meV_per_magnetic_atom": 34}]}, "structure": {"cell": {"a": 8.446, "b": 3.761, "c": 5.882, "beta": 98.62}, "sites": [["Ni", "2a", 0, 0, 0], ["Ni", "4i", 0.2885, 0, 0.8564], ["Ir", "4i", 0.1435, 0, 0.4293], ["Pt", "4i", 0.4244, 0, 0.2663]], "relaxed_in": "r²SCAN", "starting_structure": "a calculated one from the Alexandria database"}, "ground_state": {"method": "r²SCAN", "program": "dft", "energy_above_hull_meV_per_atom": 83}, "notes_on_the_results": {"notes": ["By their coarse meshes of k-points, the list's energies can be several meV off.", "The polarisation is averaged over about 0.1 eV, and is negative since it favours the minority spin.", "This is the lowest state found from 28 collinear starts. The list's distances and energies, per Ni, are from rougher runs with fewer k-points, on the structure relaxed from parallel spins. With the two compared states relaxed and with the full k-points, the best other state lies 13.1 meV per Ni higher. The list leaves out further states, from +36 up.", "The best other state, which lay at +22 meV per Ni in the rougher runs, has relaxed into a structure that differs from the ground state's by a strain of up to 2.4% and shifts of up to 0.06 Å. A start with parallel spins that is relaxed from there reaches no clearly lower form."]}}